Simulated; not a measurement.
{"formula": "CaLaPd2", "space_group": "Fm-3m", "property": "relaxed structure and formation energy", "method": {"name": "r²SCAN", "program": "dft", "known_error": "On alloys and other crystals with few anions or none in our tests, it missed measured formation enthalpies by 0.05 eV per atom and volumes by 1.5% on average. Its competing phases and elements may have used any of our builds. Put on one zero, their energies agreed within 0.13 meV per atom in nine of ten, but about one magnetic run in fifty ended in another state."}, "notes": ["A learned potential took the relaxation's first steps, and DFT finished it. No distortion of lower symmetry was looked for, except any that an order of spins or orbitals brings, so the crystal may be unstable against one.", "The hull is built from a list of measured and predicted phases of these elements, in the same method. Most of those were relaxed by a learned potential and then loosely by DFT, which in a few left the potential's cell as it was.", "In our tests the cohesive energies of 22 transition metals missed by 0.4 eV per atom on average, and a compound carries its elements' errors in proportion.", "The states at the Fermi level are averaged over about 0.1 eV.", "The formation energy is relative to fcc Ca, double hcp La and fcc Pd (ferromagnetic in r²SCAN, unlike the real metal; the moments lower that metal by about 10 meV per Pd atom)."], "structure": {"cell": {"a": 7.19}, "sites": [["Ca", "4a", 0, 0, 0], ["La", "4b", 0.5, 0.5, 0.5], ["Pd", "8c", 0.25, 0.25, 0.25]], "relaxed_in": "r²SCAN", "before_relaxation": {"source": "a calculated one from the Alexandria database", "space_group": "Fm-3m", "cell": {"a": 7.22}, "sites": [["Ca", "4a", 0, 0, 0], ["La", "4b", 0.5, 0.5, 0.5], ["Pd", "8c", 0.25, 0.25, 0.25]]}}, "values": {"formation_energy_eV_per_atom": -0.74, "energy_above_hull_meV_per_atom": 47, "cohesive_energy_eV_per_atom": 4.29, "band_gap_eV": 0.0, "states_at_fermi_level_per_eV_per_atom": 0.56, "unenhanced_sommerfeld_coefficient_mJ_per_K2_per_mol_of_atoms": 1.32, "density_g_per_cm3": 7.0, "volume_Å3_per_atom": 23.23, "magnetic_order": "none", "dimensions_of_bonding": 3, "is_polar": false, "nearest_neighbours_Å": {"Ca–Pd": 3.11, "La–Pd": 3.11}, "neighbours": {"Ca": "8 Pd at 3.11 Å and 6 La at 3.60 Å", "La": "8 Pd at 3.11 Å and 6 Ca at 3.60 Å", "Pd": "4 La at 3.11 Å, 4 Ca at 3.11 Å and 6 Pd at 3.60 Å"}, "lowest_mixture_of_other_formulas": [{"formula": "Ca3Pd2", "space_group": "R-3", "share_of_atoms": 0.417, "formation_energy_eV_per_atom": -0.621, "structure_is_from": "the Materials Project"}, {"formula": "La3Pd5", "space_group": "Fdd2", "share_of_atoms": 0.333, "formation_energy_eV_per_atom": -0.879, "structure_is_by_analogy": true}, {"formula": "LaPd", "space_group": "Cmcm", "share_of_atoms": 0.25, "formation_energy_eV_per_atom": -0.844, "structure_is_from": "the Materials Project"}], "energy_above_that_mixture_meV_per_atom": 23}, "notes_on_the_results": {"notes": ["The crystal lies 47 meV per atom above another structure of this formula, one from Alexandria in space group Amm2. That structure has a formation energy of −0.787 eV per atom and 24.5 Å³ per atom, and is listed with 4 atoms in its primitive cell. On its own mesh of k-points, that structure's gap is zero in r²SCAN.", "The relaxed crystal is itself among the listed phases, one built by analogy with a form of CaPmPd₂.", "No lower state came from starting with parallel or opposed spins."]}, "run_times": {"relaxation_and_ground_state": ["The learned potential PET-MAD, first guess at the structure, which DFT may not use (4 atoms): 20 s on 4 vCPUs (Intel Xeon).", "r²SCAN single point, 14 runs: from 5 s (4 atoms, 7×7×7 k-mesh, light settings) to 24 s (8 atoms, 256 k-points, spin-polarised, light settings) on 4 vCPUs (Intel Xeon), summing to 2.7 min.", "r²SCAN relaxation, 2 runs (4 atoms, 5 steps): 12 s (432 k-points) and 27 s (13×13×13 k-mesh) on 4 vCPUs (Intel Xeon).", "r²SCAN single point with band energies (4 atoms, 8×8×8 k-mesh, bands at 96 k-points): 12 s on 4 vCPUs (Intel Xeon).", "Together these used 16 vCPU-minutes."]}}